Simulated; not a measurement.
{"formula": "CsRb2CeCl6", "space_group": "P2_1/c", "property": "orbital make-up of the electronic states", "method": {"name": "r²SCAN+U (U = 1 eV on Ce), with Löwdin's projections of the states", "program": "dft", "known_error": "We haven't tested it with a U on an f shell, and without a U another choice of orbitals often changes a share by 10 to 60% of itself, and typically moves a centre by 0.1 eV, or by 0.3 for an early metal's d and 0.7 for a metal's p."}, "notes": ["The DFT code projects the states on free atoms' orbitals, made orthogonal by Löwdin's method, and our own script averages over energy, so counts and shares are approximate.", "A shell's centre is the mean energy of the middle 80% of its filled states, over all its element's atoms, and its marks are the means around their 10% and 90% points. Its count includes its share of the bonds, so a formally empty shell has one too.", "Energies are from the valence-band top, and states are counted down to −12 eV, or −17 for Cs 5p, Rb 4p, Ce 5d and Cl 3p. A shell may have gaps between its marks, so its centre is a mean and needn't be a level. Weight in a distant band can pull a mark far out, and the centre too.", "The U lowers the filled states of the shell that it acts on and raises the empty ones, so these figures depend on its size.", "The shares of the highest filled and the lowest empty state are means over any states that are degenerate with them. Those within 0.3 eV can differ, since a flatter band nearby can outweigh that state.", "The rest of the states lies in shells that aren't named, such as most elements' outer s, or in no orbital, as between the atoms. Most metals' empty p shells aren't projected on, so their neighbours' counts and shares take in part of that weight.", "The empty d shell of Cs isn't projected on, so the other atoms' shares take in part of that weight.", "The d shell of Ce is wide enough to take in part of the neighbours' states, so its weight in the filled states can be too high.", "These states are calculated without spin–orbit coupling, which would split Ce 4f, Cs 5p and Rb 4p.", "The remaining notes are on the crystal's structure and ground state.", "In our tests on UO₂, CeO₂ and CeF₃, the gap in r²SCAN+U was about 1 to 3 eV too narrow (against the measured gaps in Chen and Kaltsoyannis, J. Phys. Chem. C 126, 11426, 2022; Lukens et al., Chemical Science, 2023; and Itoh et al., Journal of Luminescence, 2009).", "r²SCAN+U can choose the wrong magnetic order, or give one to a crystal that really has none."], "caution": "The crystal's structure or ground state is in some doubt; see the notes after the results.", "values": {"filled_shells": {"Cs 5p": {"electrons_per_atom": 6.0, "centre_eV": -8.04, "lower_mark_eV": -8.1, "upper_mark_eV": -7.9}, "Rb 4p": {"electrons_per_atom": 6.0, "centre_eV": -10.62, "lower_mark_eV": -10.7, "upper_mark_eV": -10.6}, "Ce 5d": {"electrons_per_atom": 1.5, "centre_eV": null, "lower_mark_eV": null, "upper_mark_eV": -3.1}, "Ce 4f": {"electrons_per_atom": 1.2, "centre_eV": -0.23, "lower_mark_eV": -2.5, "upper_mark_eV": 0.0}, "Cl 3p": {"electrons_per_atom": 5.6, "centre_eV": -2.9, "lower_mark_eV": -3.6, "upper_mark_eV": -2.4}}, "shares_within_0.3_eV_of_the_valence_band_top_percent": {"Ce 4f": 100}, "shares_within_0.3_eV_of_the_conduction_band_bottom_percent": {"Ce 4f": 96, "Cl 3p": 3, "the rest": 1}, "shares_of_the_highest_filled_state_percent": {"Ce 4f": 100}, "shares_of_the_lowest_empty_state_percent": {"Ce 4f": 96, "Cl 3p": 3, "the rest": 1}, "other_spins_edge_below_the_valence_band_top_eV": 2.24, "other_spins_edge_above_the_conduction_band_bottom_eV": 0.83, "top_and_bottom_have_opposite_spins": false}, "structure": {"cell": {"a": 7.881, "b": 8.571, "c": 13.203, "beta": 122.72}, "sites": [["Cs", "2a", 0, 0, 0], ["Rb", "4e", 0.2062, 0.0672, 0.7322], ["Ce", "2d", 0.5, 0, 0.5], ["Cl", "4e", 0.166, 0.165, 0.4553], ["Cl", "4e", 0.2469, 0.7406, 0.4014], ["Cl", "4e", 0.4218, 0.0889, 0.2771]], "relaxed_in": "r²SCAN+U (U = 1 eV on Ce)", "starting_structure": "a calculated one from the Alexandria database"}, "ground_state": {"method": "r²SCAN+U", "program": "dft", "energy_above_hull_meV_per_atom": 28, "magnetic_order": "ferromagnetic", "kind_of_order_is_decided_in_this_method": false}, "notes_on_the_results": {"notes": ["Part of Ce 5d lies far down, among the s bands, which pull its lower mark down to −15.1 eV, and can pull its centre too, which comes out at −4.99 eV, so neither is given as a value.", "The highest energy at which Cs 5p holds most of the states is −7.99 eV, and the next band begins 4.15 eV above that. The highest energy at which Rb 4p holds most of the states is −10.54 eV, and the next band begins 2.40 eV above that.", "The remaining notes are on the crystal's structure and ground state.", "The magnetic order is undecided, since the lowest states are too close to rank with confidence. The spins lie 7.9 Å or more apart and hardly couple, so they would be paramagnetic at all but the lowest temperatures.", "The electrons with a U may settle in several states, and this is the lowest that a search found in this cell."]}, "run_times": {"this_property": ["r²SCAN+U single point with density of states (20 atoms, 36 k-points, 245-point k-mesh for the density of states, spin-polarised): 3.1 min on 16 vCPUs (Intel Xeon)."]}}